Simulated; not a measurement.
{"formula": "LaPd6Zn", "space_group": "P4/mmm", "property": "electric field gradients and quadrupole couplings", "method": {"name": "r²SCAN", "program": "our DFT code", "known_error": "In our tests on 74 crystals, 83 quadrupole couplings of various elements lay typically 10% from the measured ones, and within 25% four times in five, though small ones can be far off."}, "notes": ["The gradients are for atoms at rest. Vzz is the tensor's principal value of largest size. A coupling is the size of eQVzz/h, for the isotope's tabulated quadrupole moment Q (Stone, IAEA, INDC(NDS)-0833, 2021). A site's number counts its element's sites in the structure's order."], "caution": "Some of these results are doubtful; see the notes after them.", "values": {"sites": {"La": {"Vzz_1e21_V_per_m2": -1.77, "asymmetry": 0.0, "Vzz_axis": "along c", "isotope": "139La", "quadrupole_coupling_size_MHz": 8.81, "highest_NQR_line_MHz": 1.89}, "Pd1": {"Vzz_1e21_V_per_m2": -15.1, "asymmetry": 0.0, "isotope": "105Pd", "quadrupole_coupling_size_MHz": 242, "highest_NQR_line_MHz": 72.5}, "Pd2": {"Vzz_1e21_V_per_m2": 0.21, "asymmetry": 0.0, "isotope": "105Pd", "quadrupole_coupling_size_MHz": 3.3, "highest_NQR_line_MHz": 0.989}, "Pd3": {"Vzz_1e21_V_per_m2": -7.71, "asymmetry": 0.52, "isotope": "105Pd", "quadrupole_coupling_size_MHz": 123, "highest_NQR_line_MHz": 35.2}, "Zn": {"Vzz_1e21_V_per_m2": -0.7, "asymmetry": 0.0, "isotope": "67Zn", "quadrupole_coupling_size_MHz": 2.05, "highest_NQR_line_MHz": 0.616}}}, "structure": {"cell": {"a": 4.165, "c": 7.668}, "sites": [["La", "1a", 0, 0, 0], ["Pd", "1c", 0.5, 0.5, 0], ["Pd", "1d", 0.5, 0.5, 0.5], ["Pd", "4i", 0, 0.5, 0.2766], ["Zn", "1b", 0, 0, 0.5]], "relaxed_in": "r²SCAN", "starting_structure": "a calculated one from the Alexandria database"}, "ground_state": {"method": "r²SCAN", "program": "our DFT code", "energy_above_hull_meV_per_atom": 64, "magnetic_order": "none"}, "notes_on_the_results": {"notes": ["At La, a coarser mesh of k-points changes the gradient by 8%.", "The gradient at Pd1, Pd2 and Pd3 is what is left of large parts that cancel. In our repeats of gradients over 0.3 × 10²¹ V/m² that passed our other checks, our DFT code's and VASP's sizes differed by over a quarter at 3 of 36 sites of Pd and 12 of 55 of Pt.", "At Pd1, Pd2, Pd3 and Zn, a coarser mesh of k-points may change the gradient by up to a quarter, or by 0.04 × 10²¹ V/m² where it is small."]}, "run_times": {"this_property": ["Our DFT code, r²SCAN single point with electric field gradients (8 atoms, 3,072 k-points): 14 s on 16 vCPUs (AMD EPYC).", "Our DFT code, r²SCAN single point with electric field gradients (8 atoms, 1,440 k-points): 34 s on 4 vCPUs (AMD EPYC).", "Together these used 6.0 vCPU-minutes."]}}